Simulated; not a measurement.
{"formula": "BaFeSi3", "space_group": "I4mm", "property": "magnetocrystalline anisotropy and orbital moments", "method": {"name": "r²SCAN with spin–orbit coupling, in the projected form, by second variation, summed by tetrahedra", "program": "dft", "known_error": "On 20 ferromagnetic metals in our tests, given their measured structures and orders, it had the measured easy direction for 16 and the anisotropy constant within a factor of two for 10, but another order can reverse its sign. r²SCAN has no unique form for spins that can tilt. On 60 random magnets with small cells, in the DFT code but with smearing, older PAW data and coarser k-meshes, the spin–orbit part in its multicollinear form, which we trust less, differed from the projected form's by a median of 21%, and had the other sign for 6. In the projected form, second variation came within 10% of self-consistent runs for 56 of the 58 of those that had both."}, "notes": ["The anisotropy field is 2K/M, the magnetic hardness is √(K/μ₀M²), and the bound on the energy product is for a coercivity as large as that field.", "The anisotropy is for 0 K, and includes the dipolar energy. We haven't tested the orbital moments against measurements.", "An element's sites are numbered as they come in the structure.", "The remaining notes are on the crystal's structure and ground state.", "r²SCAN puts the magnetic metals Cr, Fe and Co too low in energy beside many of their compounds, so one that has been made can seem unstable, most of all where that element is among its competing phases.", "r²SCAN can give a metal moments that are too large, or that the real one lacks, and can choose the wrong order."], "structure": {"cell": {"a": 4.335, "c": 10.21}, "sites": [["Ba", "2a", 0, 0, 0], ["Fe", "2a", 0, 0, 0.3525], ["Si", "2a", 0, 0, 0.6084], ["Si", "4b", 0, 0.5, 0.2492]], "relaxed_in": "r²SCAN", "starting_structure": "a guess, made by putting other elements into a known structure and scaling its cell"}, "values": {"anisotropy_constant_MJ_per_m3": 0.13, "anisotropy_energy_meV_per_magnetic_atom": 0.078, "easy_axis": "c", "direction_is_clear_of_the_k_point_error": true, "anisotropy_field_T": 1.4, "magnetic_hardness_parameter": 1.73, "bound_on_the_energy_product_kJ_per_m3": 11, "spin_magnetisation_T": 0.23, "orbital_moments_μB": {"spins along c": {"Ba": -0.003, "Fe": 0.049, "Si1": -0.002}, "spins along a": {"Ba": -0.002, "Fe": 0.072, "Si1": -0.002}}}, "ground_state": {"method": "r²SCAN", "program": "dft", "energy_above_hull_meV_per_atom": 291, "magnetic_order": "ferromagnetic", "kind_of_order_is_decided_in_this_method": false}, "notes_on_the_results": {"notes": ["Spin–orbit coupling is added to the collinear state by second variation. In r²SCAN the spin moments within atomic spheres are Fe 2.12, Si1 −0.05, Si2 −0.06 μB.", "The easy axis is c. Spins at right angles to it, along a, cost 0.078 meV per magnetic atom more, so K = 0.130 MJ/m³, to within about 0.034 from the k-points and how they are summed.", "In meV per magnetic atom, the energy along a less that along c is made of +0.096 from spin–orbit coupling in second variation with smearing, −0.013 from removing the smearing and −0.005 from the dipolar fields between the atoms (without a sample's shape). Half the change in each element's spin–orbit energy is Ba +0.158, Fe −0.085, Si +0.021. That splits what two elements cause together equally between them, and would add up to the first part if second order were exact.", "Orbital moments are means over a site's atoms, projected on orthogonalised (Löwdin) atomic orbitals, in second variation, and positive where parallel to the atom's spin.", "The dipolar part is summed over the spin density of the run without spin–orbit coupling. It leaves out each atom's field on itself, taking an atom to be all the points that lie nearest to it.", "In its projected form, r²SCAN sees the spin density only along the direction that is being tested, so a tilt of the spins away from that direction has no exchange field.", "The finest k-mesh has 11,664 points. The directions' energies are summed on it by tetrahedra, which have no smearing but converge more slowly with the k-mesh. The density, the spin and orbital moments and the elements' shares have a Gaussian smearing of 0.1 eV. The PAW data and the cutoff, of 561 eV, are the defaults of the DFT code."]}, "run_times": {"this_property": ["r²SCAN single point (5 atoms, 432 k-points, spin-polarised): 14 s on 4 vCPUs (Intel Xeon).", "NumPy and SciPy, dipolar sum over the spin density: 3 s on 4 vCPUs (Intel Xeon).", "r²SCAN single point with force-theorem magnetic anisotropy, continued from the converged state, 2 runs (5 atoms, 432 k-points, spin-polarised): 90 s (3,456-point k-mesh for the non-self-consistent bands) and 3.5 min (11,664-point k-mesh for the non-self-consistent bands) on 4 vCPUs (Intel Xeon).", "Together these used 21 vCPU-minutes."]}}